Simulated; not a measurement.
{"formula": "CsHSO4", "space_group": "P2_1/m", "property": "lattice thermal conductivity", "of": {"temperature_K": 300}, "method": {"name": "harmonic phonons by finite displacements in r²SCAN", "program": "Our DFT code for the forces and phonopy 4.13 for the interpolation, with our own scripts for the force constants and sums", "known_error": "In our tests of r²SCAN, 11 of 136 crystals with a measured structure had an imaginary mode, and in 7 crystals whose lowest mode was at 20i to 73i cm⁻¹, VASP's lay within 9 cm⁻¹ of it."}, "notes": ["The remaining notes are on the crystal's structure and ground state.", "A real form can lie above another if it is made at high pressure or temperature. DFT can also misrank two forms, as r²SCAN puts rutile above anatase, and hcp Co above bcc.", "The gap in r²SCAN is typically 20 to 30% too narrow, by our tests."], "caution": "Some of these results are doubtful; see the notes after them.", "structure": {"cell": {"a": 5.513, "b": 5.812, "c": 7.211, "beta": 101.35}, "sites": [["Cs", "2e", 0.4881, 0.25, 0.286], ["H", "2a", 0, 0, 0], ["S", "2e", 0.0462, 0.25, 0.7615], ["O", "2e", 0.183, 0.25, 0.61], ["O", "2e", 0.7781, 0.25, 0.7048], ["O", "4f", 0.1269, 0.0406, 0.8862]], "relaxed_in": "r²SCAN", "starting_structure": "a calculated one from the Materials Project"}, "values": {"conductivity_W_per_m_K": null}, "ground_state": {"method": "r²SCAN", "program": "our DFT code", "energy_above_hull_meV_per_atom": 11, "magnetic_order": "none"}, "notes_on_the_results": {"notes": ["No conductivity was calculated, since the Boltzmann equation needs every phonon to be real.", "There are imaginary modes at 8 of the 8 wavevectors that were calculated. The lowest calculated mode is 879i cm⁻¹ at Γ. It has 70% of its kinetic energy on H, 18% on S and 12% on O. H moves furthest. So the crystal would distort at 0 K, unless zero-point motion prevents it. Heat can make such a structure stable, which harmonic phonons can't show.", "The remaining notes are on the crystal's structure and ground state.", "The crystal lies 11 meV per atom above another structure of this formula, one from the Materials Project in space group P2_1/c."]}, "run_times": {"this_property": ["Our DFT code, r²SCAN single point, 29 runs (14 atoms, 48 k-points): 15 to 22 s each on 4 vCPUs (Intel Xeon), summing to 9.9 min.", "Our DFT code, r²SCAN single point, 86 runs (28 atoms, 24 k-points): 5 to 21 s each on 16 vCPUs, summing to 16 min.", "Our DFT code, r²SCAN DFPT permittivity and Born charges with their ground state (14 atoms, 40 k-points, further k-points of its own for the field's response): 14 s on 16 vCPUs (Intel Xeon).", "phonopy, phonon spectrum and thermal properties from given force constants (14 atoms): 4 s on 4 vCPUs (AMD EPYC).", "phonopy, phonon density of states from given force constants (14 atoms): 4 s on 4 vCPUs (AMD EPYC).", "Together these used 5.0 vCPU-hours."]}}